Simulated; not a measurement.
{"material": "amorphous SiO₂/largely crystalline HfO₂ with an oxide layer of 75% Rb and 25% Y", "family": "dipole layers between amorphous silica and largely crystalline hafnia", "design": {"dopant": "Rb", "codopant": "Y", "share": 25}, "added_cations_1e14_per_cm2": {"Rb": 5.44, "Y": 1.81}, "method": "Learned potentials made this structure. NEP89 quenched the two films, and PET-MAD relaxed them, and then, with every mass set to 25 u, melted the middle of the stack at 5000 K, held it at 3200 K for 4.5 ps, cooled it to 1400 K in 9 ps and then to 100 K, and relaxed it. r²SCAN at 500 eV (PAW, Γ point, dipole correction) then relaxed it for up to 12 steps, towards 0.12 eV/Å. Atoms tagged 0 stayed where the potentials put them, and those tagged 2 moved as one body. The undoped stacks' and crystalline oxides' values were calculated beforehand in the DFT code, with the same PAW files. A threshold shift is the vacuum step of a blank, which is the same stack with a layer of HfO₂, less this stack's.", "check_against_measurements": "This method missed its check: for six elements, differences between mean shifts were 0.32 V off, where 0.25 was allowed and predicting no change gives 0.44. That supports a large change's direction, and not its size. The other quantities are unchecked. No measured shift was compared for Rb. Measured with Y alone, in other stacks: −0.14 V for 0.1 nm of its oxide, and −0.22 V for 0.7 nm (Zheng et al., IEEE Transactions on Electron Devices, 2022).", "limits": "There is no silicon channel, gate metal or fixed charge, and the layer was put at the interface by hand. The potentials have no explicit long-range electrostatics. PET-MAD's energies favour large dipoles more than r²SCAN's do, so it probably exaggerates differences between layers. The slab's free faces can set its gap. The melt's height is fixed by an assumed volume for each oxide, which the added thickness mostly repeats.", "note": "This is one small glass. Its step scatters from glass to glass by 0.6 to 1.2 V, depending on the layer, so only the mean of many is a prediction. A state's shares are as the DFT code divides it among the atoms, and another division would give other shares.", "zero_of_the_shifts": "The blank only adds HfO₂ to HfO₂, which should shift nothing, yet its vacuum step lies 0.26 ± 0.05 V from that of the stack with no layer, for an unknown cause. So the zero of these shifts is unsure by about that much, and those from the blank were mostly more negative than the measured ones.", "threshold_shift_of_all_cells_V": {"mean": -1.668, "standard_error": 0.107, "cells": 122, "mean_from_the_stack_with_no_layer": -1.406}, "r2SCAN": {"vacuum_step_hafnia_less_silica_eV": 0.155, "slab_gap_eV": 3.414, "highest_filled_state_shares": {"Si": 0.0, "O": 0.92, "Hf": 0.06, "Rb": 0.01, "Y": 0.0}, "lowest_empty_state_shares": {"Si": 0.3, "O": 0.66, "Hf": 0.0, "Rb": 0.04, "Y": 0.0}, "threshold_shift_V": -1.403, "largest_force_left_eV_per_angstrom": 0.107, "dopants": {"Rb": {"effective_coordination_number": 5.38, "oxygen_bond_angstrom": 2.877, "share_of_its_oxygens_on_Si": 0.76, "share_of_its_oxygens_on_Hf": 0.28}, "Y": {"effective_coordination_number": 4.8, "oxygen_bond_angstrom": 2.211, "share_of_its_oxygens_on_Si": 0.44, "share_of_its_oxygens_on_Hf": 0.67}}, "Si_O_Si_bridges": 43, "oxygens_on_one_Si": 10, "O_O_bonds": 0}, "structure_from_the_learned_potentials": {"cell_angstrom": [10.5, 10.5, 29.0], "elements": "Si O O O O O O Si O Si O O Si O Si Si O O O O O O O Si O Si Si Si O Si O O Si O Si O O O Si Si O O O O O O Si Si O O O O O O Si Si O O O O O Si Si O O O O Si O Si O Si Hf O O Hf O O Hf Hf Hf O O Hf O O Hf O O O O O O Hf Hf O O Hf O O O O O O O O Hf O O Hf O O Hf Hf O O Hf O O O O O O Hf O Hf O O O Hf O O O Hf Hf Hf Hf O O O O O Hf Hf O O Rb Y Rb Rb Rb Y Rb O O O O Rb", "tags": "11101010101011101001100101010110001111101001011000011100110100110100000121111222111222112121221211121112111222122122121122212111121221212121222211111111111111", "positions_angstrom": [[0.132, 4.465, 13.04], [4.25, 7.507, 10.329], [4.133, 5.843, 17.638], [4.388, 4.452, 6.118], [6.757, 4.219, 13.112], [7.135, 4.186, 6.051], [3.394, 1.339, 12.259], [8.097, 5.47, 6.427], [7.606, 4.061, 10.373], [2.338, 1.19, 5.863], [6.524, 1.137, 9.841], [5.652, 2.505, 7.496], [5.73, 7.593, 9.68], [6.778, 6.387, 10.07], [5.205, 4.853, 16.853], [0.326, 8.301, 8.488], [8.526, 10.286, 11.038], [5.387, 7.601, 8.096], [7.51, 8.94, 7.029], [7.687, 2.05, 11.93], [7.42, 6.574, 14.148], [2.685, 3.723, 7.83], [7.8, 0.941, 7.62], [1.673, 4.389, 10.51], [9.202, 10.196, 5.474], [6.831, 3.402, 11.704], [0.176, 9.542, 5.805], [7.182, 4.994, 14.526], [9.549, 5.746, 5.726], [3.793, 2.387, 11.179], [2.259, 7.883, 11.928], [5.148, 8.707, 5.834], [6.307, 1.23, 8.267], [0.181, 9.492, 7.419], [2.551, 7.431, 10.459], [1.277, 5.235, 13.861], [9.522, 8.344, 9.52], [5.712, 5.077, 15.33], [7.297, 5.141, 9.201], [5.132, 10.328, 6.09], [0.375, 4.427, 11.424], [1.743, 5.409, 5.89], [5.978, 4.854, 8.332], [8.214, 4.214, 15.512], [0.517, 6.892, 7.697], [3.43, 1.857, 9.61], [8.877, 6.923, 13.423], [0.481, 6.482, 6.123], [0.49, 7.967, 5.338], [2.345, 2.781, 5.405], [3.814, 0.568, 5.545], [6.819, 8.741, 10.119], [1.706, 8.412, 9.375], [2.092, 5.88, 10.011], [2.765, 4.144, 6.26], [6.256, 7.944, 6.765], [9.272, 5.39, 13.032], [8.664, 7.827, 12.037], [8.501, 5.274, 8.002], [5.308, 3.052, 11.3], [6.557, 0.323, 5.428], [7.849, 10.387, 6.358], [8.384, 8.689, 10.682], [10.342, 2.994, 13.62], [1.267, 0.123, 5.233], [2.957, 3.815, 11.288], [5.297, 0.058, 7.716], [2.272, 2.344, 8.576], [1.971, 1.234, 7.446], [5.749, 4.013, 6.942], [7.004, 6.656, 6.147], [7.079, 0.609, 11.368], [9.837, 2.279, 23.332], [1.676, 0.504, 20.161], [6.995, 4.09, 20.129], [0.292, 5.827, 19.696], [9.563, 9.183, 18.007], [3.439, 4.028, 23.758], [1.996, 7.527, 22.237], [4.587, 5.776, 23.325], [2.572, 4.048, 17.929], [7.046, 9.326, 18.11], [4.429, 3.931, 19.576], [9.835, 5.778, 23.34], [5.837, 5.777, 21.74], [5.879, 0.526, 23.706], [0.464, 2.277, 19.636], [1.69, 4.083, 19.967], [8.687, 7.53, 23.767], [4.434, 7.424, 19.72], [8.69, 0.535, 23.766], [1.692, 9.335, 18.075], [8.688, 4.027, 23.762], [4.586, 9.274, 23.33], [0.423, 9.362, 19.649], [0.586, 9.272, 21.755], [8.933, 0.848, 16.229], [8.264, 4.039, 18.507], [6.109, 10.445, 12.367], [0.63, 4.03, 23.705], [6.959, 7.425, 19.979], [4.529, 0.739, 19.258], [9.624, 2.612, 17.999], [3.114, 9.275, 21.943], [1.186, 4.008, 16.464], [6.484, 5.191, 17.869], [2.905, 7.602, 18.118], [8.366, 2.28, 21.943], [0.63, 0.528, 23.705], [7.252, 7.529, 22.233], [6.916, 0.511, 20.13], [3.438, 7.526, 23.757], [9.837, 9.278, 23.342], [5.41, 5.692, 19.676], [8.365, 9.281, 21.956], [3.111, 5.777, 21.941], [8.364, 0.559, 18.064], [0.593, 2.278, 21.749], [4.268, 9.137, 17.94], [9.681, 7.597, 19.998], [0.585, 5.781, 21.753], [3.117, 2.276, 21.948], [5.88, 4.033, 23.705], [5.716, 2.272, 19.672], [3.439, 0.525, 23.761], [5.576, 9.309, 19.503], [9.71, 0.613, 19.615], [3.155, 0.533, 16.017], [2.387, 7.462, 16.172], [7.253, 0.53, 22.238], [1.718, 7.581, 20.044], [8.364, 5.78, 21.952], [5.878, 7.523, 23.701], [8.357, 7.697, 18.535], [7.25, 4.03, 22.233], [3.027, 0.355, 17.854], [4.585, 2.277, 23.337], [9.192, 5.887, 18.048], [5.839, 2.283, 21.755], [1.957, 2.142, 18.222], [0.629, 7.529, 23.715], [5.84, 9.273, 21.748], [2.001, 4.026, 22.232], [2.002, 0.526, 22.234], [7.054, 2.299, 18.155], [9.664, 4.11, 19.964], [4.071, 9.328, 13.624], [0.806, 6.146, 15.756], [9.346, 2.06, 9.599], [5.169, 1.831, 14.61], [1.064, 10.428, 11.894], [9.897, 2.755, 15.707], [3.855, 5.747, 13.169], [9.883, 7.491, 14.527], [1.167, 3.1, 9.518], [1.533, 5.909, 18.119], [4.338, 3.49, 16.904], [0.569, 9.691, 15.529]]}, "structure_after_r2SCAN": {"cell_angstrom": [10.5, 10.5, 29.0], "elements": "Si O O O O O O Si O Si O O Si O Si Si O O O O O O O Si O Si Si Si O Si O O Si O Si O O O Si Si O O O O O O Si Si O O O O O O Si Si O O O O O Si Si O O O O Si O Si O Si Hf O O Hf O O Hf Hf Hf O O Hf O O Hf O O O O O O Hf Hf O O Hf O O O O O O O O Hf O O Hf O O Hf Hf O O Hf O O O O O O Hf O Hf O O O Hf O O O Hf Hf Hf Hf O O O O O Hf Hf O O Rb Y Rb Rb Rb Y Rb O O O O Rb", "tags": "11101010101011101001100101010110001111101001011000011100110100110100000121111222111222112121221211121112111222122122121122212111121221212121222211111111111111", "positions_angstrom": [[-0.065, 4.68, 12.721], [4.253, 7.555, 10.315], [3.66, 6.194, 17.141], [4.388, 4.452, 6.118], [6.6, 4.317, 12.993], [7.135, 4.186, 6.051], [3.444, 1.413, 12.3], [8.097, 5.47, 6.427], [7.555, 4.076, 10.358], [2.338, 1.19, 5.863], [6.456, 1.192, 9.841], [5.652, 2.505, 7.496], [5.725, 7.636, 9.666], [6.768, 6.428, 10.057], [4.76, 5.164, 16.496], [0.326, 8.301, 8.488], [8.46, 10.396, 10.962], [5.387, 7.601, 8.096], [7.51, 8.94, 7.029], [7.454, 2.075, 11.976], [7.127, 6.734, 13.899], [2.685, 3.723, 7.83], [7.8, 0.941, 7.62], [1.57, 4.452, 10.388], [9.202, 10.196, 5.474], [6.689, 3.453, 11.637], [0.176, 9.542, 5.805], [6.873, 5.186, 14.358], [9.549, 5.746, 5.726], [3.704, 2.459, 11.185], [2.215, 7.94, 11.85], [5.148, 8.707, 5.834], [6.307, 1.23, 8.267], [0.181, 9.492, 7.419], [2.559, 7.468, 10.402], [1.108, 5.471, 13.459], [9.522, 8.412, 9.484], [5.345, 5.271, 14.989], [7.288, 5.174, 9.199], [5.132, 10.328, 6.09], [0.155, 4.666, 11.089], [1.743, 5.409, 5.89], [5.978, 4.854, 8.332], [7.876, 4.494, 15.427], [0.517, 6.892, 7.697], [3.365, 1.842, 9.646], [8.609, 7.068, 13.249], [0.481, 6.482, 6.123], [0.49, 7.967, 5.338], [2.345, 2.781, 5.405], [3.814, 0.568, 5.545], [6.806, 8.824, 9.94], [1.726, 8.44, 9.314], [2.168, 5.904, 9.935], [2.765, 4.144, 6.26], [6.256, 7.944, 6.765], [9.058, 5.564, 12.84], [8.497, 7.944, 11.886], [8.501, 5.274, 8.002], [5.166, 3.228, 11.15], [6.557, 0.323, 5.428], [7.849, 10.387, 6.358], [8.331, 8.817, 10.559], [10.134, 3.202, 13.258], [1.267, 0.123, 5.233], [2.718, 3.785, 11.297], [5.297, 0.058, 7.716], [2.272, 2.344, 8.576], [1.971, 1.234, 7.446], [5.749, 4.013, 6.942], [7.004, 6.656, 6.147], [6.972, 0.616, 11.361], [9.338, 2.706, 22.846], [1.204, 0.892, 19.662], [6.544, 4.495, 19.625], [-0.204, 6.255, 19.208], [9.075, 9.599, 17.54], [2.94, 4.455, 23.272], [1.497, 7.954, 21.75], [4.088, 6.204, 22.838], [2.148, 4.446, 17.596], [6.554, 9.758, 17.614], [3.95, 4.392, 19.168], [9.336, 6.206, 22.854], [5.338, 6.204, 21.254], [5.38, 0.953, 23.22], [-0.042, 2.678, 19.179], [1.215, 4.51, 19.517], [8.188, 7.957, 23.281], [3.955, 7.841, 19.224], [8.191, 0.962, 23.28], [1.196, 9.701, 17.596], [8.189, 4.454, 23.276], [4.086, 9.701, 22.844], [-0.072, 9.76, 19.176], [0.087, 9.699, 21.269], [8.486, 1.207, 15.764], [7.814, 4.438, 17.955], [6.04, 10.311, 12.283], [0.131, 4.457, 23.219], [6.469, 7.868, 19.501], [4.055, 1.183, 18.783], [9.149, 2.935, 17.556], [2.615, 9.702, 21.456], [0.821, 4.367, 16.068], [6.035, 5.63, 17.438], [2.462, 8.024, 17.684], [7.867, 2.707, 21.457], [0.131, 0.956, 23.219], [6.753, 7.956, 21.747], [6.434, 0.948, 19.633], [2.939, 7.954, 23.271], [9.338, 9.705, 22.856], [4.962, 6.134, 19.235], [7.866, 9.708, 21.47], [2.612, 6.204, 21.455], [7.905, 0.97, 17.606], [0.094, 2.705, 21.263], [3.796, 9.583, 17.476], [9.184, 8.017, 19.53], [0.086, 6.209, 21.267], [2.618, 2.703, 21.462], [5.38, 4.461, 23.219], [5.246, 2.714, 19.174], [2.94, 0.952, 23.275], [5.114, 9.763, 19.021], [9.225, 1.004, 19.182], [2.58, 0.955, 15.619], [2.101, 7.891, 15.703], [6.754, 0.957, 21.752], [1.228, 7.996, 19.576], [7.865, 6.207, 21.466], [5.379, 7.95, 23.215], [7.877, 8.113, 18.06], [6.751, 4.457, 21.747], [2.494, 0.761, 17.46], [4.086, 2.704, 22.851], [8.73, 6.319, 17.602], [5.34, 2.71, 21.268], [1.465, 2.559, 17.805], [0.13, 7.956, 23.228], [5.34, 9.7, 21.262], [1.502, 4.454, 21.746], [1.503, 0.953, 21.748], [6.571, 2.702, 17.64], [9.208, 4.515, 19.43], [3.912, 9.393, 13.852], [0.615, 6.466, 15.325], [9.294, 2.155, 9.71], [5.019, 1.964, 14.624], [1.243, 10.476, 11.642], [9.639, 3.019, 15.352], [3.72, 5.834, 12.883], [9.547, 7.691, 14.365], [1.113, 3.117, 9.432], [1.101, 6.329, 17.656], [3.947, 3.778, 16.619], [0.098, 10.043, 15.044]]}, "run_times": ["melt and quench of 2 cells with the learned potential PET-MAD, 64 runs (158 atoms): 3,027 to 5,849 s each on 4 vCPUs (AMD EPYC).", "r²SCAN relaxation, 123 runs (158 atoms): 144 to 1,060 s each on 16 vCPUs (AMD EPYC, Intel Xeon).", "HSE06 single point, 4 runs (158 atoms): 428 to 952 s each on 16 vCPUs (AMD EPYC, Intel Xeon)."]}